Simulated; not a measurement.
{"formula": "CuZrI6", "space_group": "C2", "property": "refractive index and optical absorption", "method": {"name": "r²SCAN+rVV10 by independent particles, moved to HSE06's gap, without excitons, local fields, phonons or spin–orbit coupling", "program": "dft", "known_error": "In our test on PbTe, whose gap spin–orbit coupling nearly closes, this method falsely made it a solar cell of 28% efficiency."}, "notes": ["Spin–orbit coupling, which is left out, may change the gap and this spectrum.", "The onsets share the error of HSE06's gap. In our tests on 44 magnetic insulators of 3d metals, HSE06 missed the measured gap, mostly an edge of absorption, by 0.7 eV on average, and was usually too wide.", "The remaining notes are on the crystal's structure and ground state.", "r²SCAN binds monovalent Cu in halides too weakly against divalent Cu and the metal, by 0.3 to 0.5 eV for each Cu atom in our tests against measurement. So it makes the real CuCl, CuBr and CuI unstable, and halides with less Cu too stable.", "The ground state's band edges weren't searched for again with spin–orbit coupling, so its gap with that may be too wide. The ground state's two gaps alone don't show whether spin–orbit coupling has inverted the bands.", "Without a U, the gap in r²SCAN+rVV10 of a compound with moments on an open d shell can be several times too narrow.", "With spin–orbit coupling a gap in r²SCAN+rVV10 is usually too narrow, unless the bands are inverted, so it needn't be nearer the real one than the gap without.", "r²SCAN+rVV10 can choose the wrong magnetic order, or give one to a crystal that really has none."], "caution": "Some of these results are doubtful; see the notes after them.", "structure": {"cell": {"a": 7.156, "b": 12.704, "c": 6.88, "beta": 100.87}, "sites": [["Cu", "2a", 0, 0, 0], ["Zr", "2b", 0, 0.1048, 0.5], ["I", "4c", 0.198, 0.9315, 0.7516], ["I", "4c", 0.2231, 0.25, 0.7316], ["I", "4c", 0.2209, 0.5809, 0.7484]], "relaxed_in": "r²SCAN+rVV10", "starting_structure": "a calculated one, made by putting other elements into a structure from the Materials Project or the Crystallography Open Database and relaxing it with the learned potential PET-OMat"}, "values": {"refractive_index_at_long_wavelengths": 2.6, "electronic_permittivity": 6.75, "refractive_index_at_589_nm": 2.17, "refractive_index_at_589_nm_by_polarisation": {"at 28° from c": 2.1, "at 17° from a": 2.12, "along b": 2.3}, "birefringence_at_long_wavelengths": 0.251, "birefringence_at_589_nm": 0.201, "abbe_number": null, "onset_of_direct_absorption_at_1_per_μm_eV": 1.08, "onset_above_band_gap_eV": 0.06, "onset_of_direct_absorption_at_10_per_μm_eV": 1.2, "direct_absorption_at_589_nm_per_μm": 10, "efficiency_of_an_ideal_solar_cell_0.5_μm_thick_by_direct_absorption_percent": 29.7}, "ground_state": {"method": "r²SCAN+rVV10", "program": "dft", "energy_above_hull_meV_per_atom": 35, "magnetic_order": "antiferromagnetic"}, "notes_on_the_results": {"notes": ["Spin–orbit coupling takes much of r²SCAN+rVV10's gap, so this spectrum, which lacks it, may be far from the real one.", "Every transition is moved up by 0.67 eV, which makes the least direct gap 1.05 eV, as in HSE06. The band gap in HSE06 is 1.02 eV, and without phonons nothing is absorbed between the two.", "The transition across r²SCAN+rVV10's least direct gap is weak: its Kane energy 2|p|²/m is 0.04 eV, as a mean over polarisations. The first transition at that point whose mean Kane energy is 1 eV or more lies 2.76 eV higher.", "Some polarisation reaches 1 per μm at 1.05 eV, and at 1.14 eV all of them do, a spread of 0.09 eV. The first polarisation lies along a and the last at 3° from c, 82° apart.", "Up to 8 eV, the mean ε₂, smoothed by 0.1 eV, has peaks of 4.1 at 1.3 eV, 6.2 at 3.6 eV, 3.7 at 5.8 eV and 4.3 at 6.5 eV.", "Light of 589 nm lies above the direct gap, so the index there is the real part of a complex one, which we haven't tested and which can change fast with the wavelength. The mean index rises by 0.0903 from 656 to 486 nm, for an Abbe number of 12.9, which doesn't count, since the crystal absorbs at or near those wavelengths.", "Sunlight (AM1.5G) offers 47.3 mA/cm² above the band gap of 1.02 eV, of which a film 500 nm thick on a mirror, with no reflection at its front, absorbs 44.5. With only the radiative loss of a perfect absorber with that gap, a film's efficiency would be 29.7%. That is as uncertain as the absorption near the edge.", "The shift exceeds the gap that it corrects, so the strength of the absorption near the edge is uncertain. Where that absorption is strong, the index is uncertain too, even at long wavelengths. In a magnet one shift for all transitions is crude, and those within an ion's own shell, which colour many such crystals, are missing. Local fields would lower the index and the absorption most for light polarised perpendicular to its chains. If p, d or f levels of I form a band edge, spin–orbit coupling mixes them, which can brighten a weak or forbidden transition, though not one that parity forbids, and can shrink the spread between polarisations."]}, "run_times": {"this_property": ["HSE06 single point with band energies (16 atoms, 12 k-points, bands at 10 k-points, spin-polarised): 58 s on 32 vCPUs (AMD EPYC).", "r²SCAN+rVV10 single point with independent-particle optics (16 atoms, 72 k-points, 246 bands, k·p interpolation between the k-points, spin-polarised): 5.0 min on 16 vCPUs (Intel Xeon).", "r²SCAN+rVV10 single point with independent-particle optics (16 atoms, 72 k-points, 1 k-point for the optics, 33 empty bands, spin-polarised): 2.1 min on 16 vCPUs (Intel Xeon).", "Together these used 2.4 vCPU-hours."]}}